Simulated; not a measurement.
{"formula": "Ag9GaAl2", "space_group": "P4/mmm", "property": "optical response and colour of a metal", "method": {"name": "r²SCAN", "program": "dft", "known_error": "In our tests on 21 metals, its reflectance near 633 nm missed the measured one by 4 percentage points in the median, but by 19 to 28 in copper, TiN and AuAl₂, and in an earlier test by 38 in VN."}, "notes": ["The spectrum is that of independent particles, without local fields or spin–orbit coupling. The free electrons' damping isn't calculated, but taken as 0.1 eV. The transitions between bands are smeared by 0.1 eV, and their lifetimes, which would smooth peaks and dips, are left out.", "A reflectance is a flat surface's at normal incidence, and the colour is that of its mirror reflection in daylight. They and ε are means over polarisations. The film is free-standing and has that mean ε, and the sunlight is AM1.5G. The sphere is far smaller than the wavelength, and a value for a range is a mean over photon energy.", "r²SCAN puts the filled d bands of Ag too high, so any transitions from them begin too low, in a true metal by some tenths of an eV.", "The lowest plasmon is taken as the first energy at which ε₁ rises through zero with an ε₂ under 2, or under 5 if that zero is sharp."], "structure": {"cell": {"a": 4.079, "c": 12.069}, "sites": [["Ag", "1a", 0, 0, 0], ["Ag", "2e", 0, 0.5, 0.5], ["Ag", "2g", 0, 0, 0.3338], ["Ag", "4i", 0, 0.5, 0.1685], ["Ga", "1c", 0.5, 0.5, 0], ["Al", "2h", 0.5, 0.5, 0.3343]], "relaxed_in": "r²SCAN", "starting_structure": "a calculated one from the Alexandria database"}, "values": {"unscreened_plasma_energy_of_free_electrons_eV": 7.86, "least_unscreened_plasma_energy_over_polarisations_eV": 7.78, "polarisation_of_plasmon_and_onset": "none, as they are those of the mean ε", "lowest_plasmon_eV": null, "interband_onset_eV": null, "reflectance_percent": {"450 nm": 70, "550 nm": 78, "633 nm": 83, "650 nm": 83}, "permittivity_at_633_nm": {"ε1": -19, "ε2": 8.9}, "interband_ε2": {"0.5 eV": 33, "0.75 eV": 33, "1 eV": 14, "1.25 eV": 12, "1.5 eV": 13, "2 eV": 7.6, "3 eV": 5.1, "5 eV": 4.1}, "plasmonic_quality_−ε1/ε2_at_633_nm": 2.1, "colour_CIELAB": {"L*": 91, "a*": -1, "b*": 8, "C*": 8}, "sunlight_absorbed_by_an_opaque_piece_percent": 18, "daylight_through_a_10_nm_film_percent": 37, "width_of_hyperbolic_range_eV": 0.0, "absorption_of_a_small_sphere_in_water_um2_per_um3": {"400 to 700 nm": 26, "700 to 1350 nm": 2.0}, "mean_interband_ε2_from_800_to_2500_nm": 20}, "ground_state": {"method": "r²SCAN", "program": "dft", "energy_above_hull_meV_per_atom": 49, "magnetic_order": "none"}, "notes_on_the_results": {"notes": ["The free electrons' plasma energy is 7.86 eV (7.9 across c and 7.8 along c). The mean ε₁ first rises through zero at 8.59 eV, but with an ε₂ of 2.2 that is too damped to count as a plasmon. With such a loss a zero counts only if its width is under a fifth of its energy, and this one's width is more than that energy. The mean ε has no plasmon up to 22 eV.", "Up to 8 eV, the mean ε₂ of the transitions between bands has a local peak of 6.4 at 3.3 eV. It is already over 1 at 0.3 eV, the lowest energy that is looked at, so no onset is given.", "Between 0.5 and 5 eV, a small sphere of it in water absorbs with its most prominent peak at 2.92 eV, where its cross-section for each volume is 62 μm² per μm³ and ε is −4.4 + 4.8i for the polarisation that absorbs most. By 5 eV that cross-section has risen further, to 101. The sphere's plasmon needs ε₁ near −3.5 and a small ε₂."]}, "run_times": {"this_property": ["r²SCAN single point with independent-particle optics (12 atoms, 288 k-points, 159 bands, k·p interpolation between the k-points): 2.4 min on 4 vCPUs (AMD EPYC)."]}}